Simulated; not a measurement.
{"formula": "C16H16BrNO2", "space_group": "P-1", "property": "band gap", "method": {"name": "HSE06, without phonons or spin–orbit coupling, but for the values that name the coupling", "program": "dft", "known_error": "In our tests on crystals of molecules or rare-gas atoms, HSE06's gap was 2 to 4.6 eV narrower than our G₀W₀'s and 3.8 narrower than one measured band gap, though 0.3 above one edge of absorption."}, "notes": ["Coordinates of k are in the reciprocal axes of the conventional cell."], "structure": {"cell": {"a": 7.547, "b": 9.303, "c": 9.561, "alpha": 104.84, "beta": 93.64, "gamma": 92.47}, "sites": [["C", "2i", 0.0142, 0.1833, 0.1286], ["C", "2i", 0.078, 0.0861, 0.2215], ["C", "2i", 0.0713, 0.3253, 0.1508], ["C", "2i", 0.1602, 0.1714, 0.3703], ["C", "2i", 0.1952, 0.409, 0.2775], ["C", "2i", 0.274, 0.3097, 0.3661], ["C", "2i", 0.2923, 0.0806, 0.4346], ["C", "2i", 0.2928, 0.6276, 0.1834], ["C", "2i", 0.3407, 0.5038, 0.2346], ["C", "2i", 0.3455, 0.4349, 0.7832], ["C", "2i", 0.3952, 0.3147, 0.8307], ["C", "2i", 0.4059, 0.1244, 0.9309], ["C", "2i", 0.4271, 0.7145, 0.1501], ["C", "2i", 0.4233, 0.6542, 0.6918], ["C", "2i", 0.4742, 0.1385, 0.3991], ["C", "2i", 0.481, 0.5275, 0.7511], ["H", "2i", 0.0241, 0.3884, 0.0761], ["H", "2i", 0.0266, 0.9944, 0.7672], ["H", "2i", 0.0782, 0.8672, 0.9644], ["H", "2i", 0.1144, 0.4868, 0.35], ["H", "2i", 0.1828, 0.0189, 0.1681], ["H", "2i", 0.1547, 0.654, 0.1727], ["H", "2i", 0.2068, 0.4574, 0.7682], ["H", "2i", 0.2642, 0.9618, 0.3864], ["H", "2i", 0.2846, 0.1015, 0.5513], ["H", "2i", 0.3065, 0.3765, 0.479], ["H", "2i", 0.3174, 0.7106, 0.7537], ["H", "2i", 0.373, 0.0051, 0.8878], ["H", "2i", 0.3624, 0.6086, 0.5796], ["H", "2i", 0.3971, 0.1614, 0.0487], ["H", "2i", 0.4486, 0.799, 0.5001], ["H", "2i", 0.4448, 0.9498, 0.6562], ["O", "2i", 0.2889, 0.2047, 0.8596], ["O", "2i", 0.4161, 0.8416, 0.1031], ["N", "2i", 0.4318, 0.2388, 0.3074], ["Br", "2i", 0.0338, 0.7657, 0.5008]], "relaxed_in": "r²SCAN+rVV10", "starting_structure": "a measured one from the Crystallography Open Database"}, "values": {"band_gap_eV": 4.16, "gap_type": "indirect", "valence_top_at": "Γ", "conduction_bottom_at": "zone-boundary point k = (0.5, −0.5, 0)", "least_direct_gap_eV": 4.23, "least_direct_gap_at": "zone-boundary point k = (0.5, −0.5, 0)", "band_gap_with_spin_orbit_eV": 4.16}, "ground_state": {"method": "r²SCAN+rVV10", "program": "dft", "energy_above_hull_meV_per_atom": 252, "band_gap_eV": 3.29, "magnetic_order": "none"}, "notes_on_the_results": {"notes": ["Spin–orbit coupling doesn't change the gap in r²SCAN on this structure, and so is taken not to change HSE06's.", "The remaining notes are on the crystal's structure and ground state.", "Its volume ends 7% smaller than in the measured structure from which it began. The calculation leaves out thermal and zero-point expansion."]}, "run_times": {"this_property": ["HSE06 single point with band energies (72 atoms, 8 k-points, bands at 5 k-points): 32 s on 32 vCPUs (Intel Xeon).", "r²SCAN single point, 2 runs (72 atoms): 18 s (18 k-points) and 50 s (60 k-points) on 16 vCPUs (Intel Xeon).", "r²SCAN single point with band energies, 3 runs (72 atoms, 18 k-points): from 7 s (bands at 15 k-points) to 65 s (bands at 77 k-points) on 16 vCPUs, summing to 92 s.", "r²SCAN+SOC single point with band energies (72 atoms, 18 k-points, with a search for the band edges over many further k-points): 49 s on 16 vCPUs (Intel Xeon).", "Together these used 73 vCPU-minutes.", "Of these, the runs added for a study of the band edges with spin–orbit coupling (methods run: r²SCAN, r²SCAN+SOC) used 56 vCPU-minutes.", "A calculation may also rest on runs that weren't added for it."]}}